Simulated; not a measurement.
{"material": "amorphous SiO₂/largely crystalline HfO₂ with an oxide layer of 50% Ce and 50% Sr", "family": "dipole layers between amorphous silica and largely crystalline hafnia", "design": {"dopant": "Sr", "codopant": "Ce", "share": 50}, "added_cations_1e14_per_cm2": {"Ce": 3.63, "Sr": 3.63}, "method": "Learned potentials made this structure. NEP89 quenched the two films, and PET-MAD relaxed them, and then, with every mass set to 25 u, melted the middle of the stack at 5000 K, held it at 3200 K for 4.5 ps, cooled it to 1400 K in 9 ps and then to 100 K, and relaxed it. r²SCAN at 500 eV (PAW, Γ point, dipole correction) then relaxed it for up to 12 steps, towards 0.12 eV/Å. Atoms tagged 0 stayed where the potentials put them, and those tagged 2 moved as one body. The undoped stacks' and crystalline oxides' values were calculated beforehand in the DFT code, with the same PAW files. A threshold shift is the vacuum step of a blank, which is the same stack with a layer of HfO₂, less this stack's.", "check_against_measurements": "This method missed its check: for six elements, differences between mean shifts were 0.32 V off, where 0.25 was allowed and predicting no change gives 0.44. That supports a large change's direction, and not its size. The other quantities are unchecked. No measured shift was compared for Ce. Measured with Sr alone, in other stacks: the most negative of five caps of unknown dose (Kirsch et al., Applied Physics Letters, 2008), whose shifts were 0.25 to 0.6 V in size (Sivasubramani et al., VLSI Symposium 2007).", "limits": "There is no silicon channel, gate metal or fixed charge, and the layer was put at the interface by hand. The potentials have no explicit long-range electrostatics. PET-MAD's energies favour large dipoles more than r²SCAN's do, so it probably exaggerates differences between layers. The slab's free faces can set its gap. The melt's height is fixed by an assumed volume for each oxide, which the added thickness mostly repeats.", "note": "This is one small glass. Its step scatters from glass to glass by 0.6 to 1.2 V, depending on the layer, so only the mean of many is a prediction. A state's shares are as the DFT code divides it among the atoms, and another division would give other shares.", "zero_of_the_shifts": "The blank only adds HfO₂ to HfO₂, which should shift nothing, yet its vacuum step lies 0.26 ± 0.05 V from that of the stack with no layer, for an unknown cause. So the zero of these shifts is unsure by about that much, and those from the blank were mostly more negative than the measured ones.", "threshold_shift_of_all_cells_V": {"mean": -0.709, "standard_error": 0.071, "cells": 123, "mean_from_the_stack_with_no_layer": -0.44}, "r2SCAN": {"vacuum_step_hafnia_less_silica_eV": -1.027, "slab_gap_eV": 1.272, "highest_filled_state_shares": {"Si": 0.0, "O": 0.95, "Hf": 0.05, "Ce": 0.0, "Sr": 0.0}, "lowest_empty_state_shares": {"Si": 0.0, "O": 0.04, "Hf": 0.0, "Ce": 0.96, "Sr": 0.0}, "threshold_shift_V": -1.278, "largest_force_left_eV_per_angstrom": 0.133, "dopants": {"Ce": {"effective_coordination_number": 4.58, "oxygen_bond_angstrom": 2.21, "share_of_its_oxygens_on_Si": 0.71, "share_of_its_oxygens_on_Hf": 0.24}, "Sr": {"effective_coordination_number": 5.44, "oxygen_bond_angstrom": 2.587, "share_of_its_oxygens_on_Si": 0.48, "share_of_its_oxygens_on_Hf": 0.57}}, "Si_O_Si_bridges": 39, "oxygens_on_one_Si": 18, "O_O_bonds": 0}, "structure_from_the_learned_potentials": {"cell_angstrom": [10.5, 10.5, 29.0], "elements": "Si O Si Si Si O O Si O O Si O O O O O Si O Si O O O O Si O Si Si O O O O Si O O O Si Si Si O O O Si Si Si Si O Si O O O O O O Si O O Si O O O O O O O O O Si O O Si O O Hf Hf O O O O Hf O Hf O O O O O O O Hf O O O O Hf Hf O O O Hf Hf O O Hf Hf O O O Hf O O O O O O O Hf Hf O Hf O O O O O O O O Hf O Hf O Hf Hf O O Hf O Hf O Hf O Hf Hf O Ce O O O O O Ce O O Ce O Ce Sr O Sr O O O Sr Sr", "tags": "00010100000110000111010101100011010000111011011010101100001101001110101121222121112211121121222212212221221122112221221111221112121121122122111111111111111111111111", "positions_angstrom": [[4.517, 4.554, 6.017], [3.075, 4.313, 6.71], [4.161, 9.939, 6.034], [4.643, 7.92, 12.922], [8.043, 7.101, 6.1], [4.081, 0.729, 10.066], [4.951, 3.144, 5.36], [3.866, 0.668, 8.515], [1.1, 3.578, 8.377], [8.564, 9.489, 8.466], [5.426, 1.963, 6.378], [10.087, 10.468, 10.663], [5.763, 10.13, 11.576], [9.339, 2.092, 8.105], [1.422, 2.11, 6.27], [8.844, 5.83, 5.503], [1.598, 0.598, 6.85], [1.628, 7.411, 12.043], [2.11, 6.418, 13.279], [8.081, 8.744, 11.022], [9.036, 8.365, 6.162], [4.324, 2.865, 11.967], [6.899, 2.22, 6.943], [7.487, 3.77, 14.847], [2.257, 0.732, 8.329], [4.052, 6.686, 10.168], [9.295, 9.205, 9.991], [7.51, 6.721, 7.597], [4.508, 1.939, 7.731], [8.569, 0.456, 6.208], [8.523, 4.92, 14.446], [6.998, 9.313, 12.149], [5.689, 4.797, 7.124], [0.555, 3.203, 16.557], [2.621, 10.382, 5.815], [6.006, 6.187, 7.896], [9.541, 4.578, 6.219], [8.461, 1.982, 6.724], [2.649, 7.348, 9.57], [5.464, 6.343, 9.403], [10.473, 8.05, 9.927], [9.264, 9.726, 6.998], [5.613, 2.698, 12.923], [2.084, 2.611, 16.582], [1.624, 3.633, 6.824], [1.279, 10.328, 12.903], [0.417, 0.734, 11.867], [5.227, 0.574, 5.562], [3.616, 5.212, 10.658], [0.638, 4.596, 5.96], [5.19, 1.358, 13.743], [5.017, 7.252, 7.175], [3.793, 6.638, 13.584], [1.248, 7.143, 10.443], [9.304, 4.631, 7.852], [4.519, 5.859, 5.026], [5.155, 7.275, 5.549], [0.322, 10.137, 7.043], [3.73, 2.604, 20.305], [0.786, 5.608, 10.408], [6.736, 7.377, 5.165], [1.615, 1.734, 11.339], [4.384, 8.617, 5.128], [4.37, 9.854, 7.674], [4.455, 7.718, 11.331], [9.952, 3.418, 10.312], [8.182, 1.462, 12.944], [8.979, 3.137, 5.702], [2.064, 7.596, 18.327], [10.008, 3.449, 8.737], [1.456, 6.869, 14.695], [8.09, 2.224, 14.415], [3.728, 2.899, 22.454], [1.968, 6.356, 19.874], [8.971, 1.488, 21.969], [3.73, 1.526, 23.928], [1.98, 4.017, 22.152], [5.476, 7.784, 18.209], [0.229, 2.902, 22.449], [7.213, 2.619, 20.266], [5.448, 1.176, 19.861], [9.728, 1.7, 12.523], [5.476, 1.488, 21.968], [3.726, 6.786, 23.899], [0.157, 5.32, 20.057], [0.201, 7.825, 20.239], [3.692, 0.05, 20.11], [1.983, 9.273, 22.14], [5.498, 6.498, 19.78], [7.29, 10.1, 16.542], [7.228, 4.347, 23.972], [8.865, 7.735, 18.201], [3.725, 4.344, 23.974], [0.231, 8.157, 22.42], [5.476, 5.495, 23.538], [8.977, 4.014, 22.157], [10.308, 0.422, 15.263], [3.734, 9.583, 23.958], [8.981, 0.232, 23.546], [0.266, 9.011, 18.565], [5.476, 4.014, 22.162], [0.23, 4.347, 23.967], [7.231, 8.153, 22.424], [3.799, 3.83, 18.628], [0.227, 6.786, 23.892], [5.474, 6.742, 21.946], [2.134, 2.337, 18.271], [8.926, 6.461, 19.786], [5.485, 9.271, 22.143], [1.98, 6.746, 21.942], [6.295, 8.1, 13.076], [5.338, 10.288, 18.301], [7.225, 1.529, 23.929], [0.232, 9.584, 23.958], [0.23, 1.528, 23.919], [9.0, 1.144, 19.916], [3.732, 8.154, 22.422], [7.225, 6.787, 23.901], [7.161, 3.815, 18.488], [3.771, 7.856, 20.272], [5.458, 2.486, 18.318], [2.471, 1.269, 15.777], [8.972, 6.743, 21.943], [7.235, 9.584, 23.963], [3.766, 5.331, 20.054], [1.948, 4.928, 18.34], [0.228, 0.04, 20.166], [1.98, 5.495, 23.531], [7.228, 5.315, 19.924], [7.226, 2.9, 22.455], [0.257, 2.6, 20.246], [7.169, 9.17, 18.402], [8.978, 5.494, 23.533], [9.043, 5.01, 18.121], [7.211, 7.863, 20.244], [5.483, 0.232, 23.547], [1.984, 1.49, 21.966], [0.178, 3.831, 18.592], [8.98, 9.272, 22.141], [1.984, 0.232, 23.544], [1.678, 4.892, 12.882], [1.967, 1.088, 19.896], [3.672, 9.066, 18.559], [7.231, 0.067, 19.926], [3.815, 0.483, 12.1], [3.887, 9.229, 13.514], [7.292, 3.48, 16.419], [6.089, 3.873, 13.973], [8.949, 2.438, 18.341], [0.332, 8.649, 16.537], [1.665, 9.66, 15.241], [1.915, 10.192, 18.326], [3.32, 3.685, 16.517], [8.866, 1.073, 16.382], [3.457, 9.008, 16.419], [2.148, 3.803, 10.888], [9.603, 4.737, 12.178], [7.069, 2.343, 12.123], [9.739, 6.459, 16.076], [9.144, 10.293, 18.294], [5.426, 5.04, 18.172], [7.883, 10.375, 13.069], [4.988, 0.59, 15.993], [3.378, 6.373, 16.303]]}, "structure_after_r2SCAN": {"cell_angstrom": [10.5, 10.5, 29.0], "elements": "Si O Si Si Si O O Si O O Si O O O O O Si O Si O O O O Si O Si Si O O O O Si O O O Si Si Si O O O Si Si Si Si O Si O O O O O O Si O O Si O O O O O O O O O Si O O Si O O Hf Hf O O O O Hf O Hf O O O O O O O Hf O O O O Hf Hf O O O Hf Hf O O Hf Hf O O O Hf O O O O O O O Hf Hf O Hf O O O O O O O O Hf O Hf O Hf Hf O O Hf O Hf O Hf O Hf Hf O Ce O O O O O Ce O O Ce O Ce Sr O Sr O O O Sr Sr", "tags": "00010100000110000111010101100011010000111011011010101100001101001110101121222121112211121121222212212221221122112221221111221112121121122122111111111111111111111111", "positions_angstrom": [[4.517, 4.554, 6.017], [3.075, 4.313, 6.71], [4.161, 9.939, 6.034], [4.657, 7.94, 12.851], [8.043, 7.101, 6.1], [4.079, 0.675, 10.06], [4.951, 3.144, 5.36], [3.866, 0.668, 8.515], [1.1, 3.578, 8.377], [8.564, 9.489, 8.466], [5.426, 1.963, 6.378], [10.096, 10.52, 10.545], [5.764, 10.148, 11.628], [9.339, 2.092, 8.105], [1.422, 2.11, 6.27], [8.844, 5.83, 5.503], [1.598, 0.598, 6.85], [1.628, 7.402, 11.961], [2.135, 6.393, 13.161], [8.104, 8.799, 11.018], [9.036, 8.365, 6.162], [4.342, 2.874, 11.759], [6.899, 2.22, 6.943], [7.445, 3.701, 14.677], [2.257, 0.732, 8.329], [4.053, 6.77, 10.124], [9.301, 9.23, 9.96], [7.51, 6.721, 7.597], [4.508, 1.939, 7.731], [8.569, 0.456, 6.208], [8.599, 4.759, 14.316], [6.999, 9.311, 12.143], [5.689, 4.797, 7.124], [0.412, 3.028, 16.19], [2.621, 10.382, 5.815], [6.006, 6.187, 7.896], [9.541, 4.578, 6.219], [8.461, 1.982, 6.724], [2.651, 7.388, 9.483], [5.48, 6.37, 9.405], [10.469, 8.066, 9.894], [9.264, 9.726, 6.998], [5.621, 2.689, 12.732], [1.89, 2.348, 16.235], [1.624, 3.633, 6.824], [1.342, 10.266, 12.663], [0.414, 0.751, 11.771], [5.227, 0.574, 5.562], [3.625, 5.332, 10.7], [0.638, 4.596, 5.96], [5.1, 1.453, 13.659], [5.017, 7.252, 7.175], [3.812, 6.618, 13.446], [1.254, 7.152, 10.356], [9.304, 4.631, 7.852], [4.519, 5.859, 5.026], [5.155, 7.275, 5.549], [0.322, 10.137, 7.043], [3.424, 2.157, 19.988], [0.822, 5.612, 10.305], [6.736, 7.377, 5.165], [1.582, 1.816, 11.305], [4.384, 8.617, 5.128], [4.37, 9.854, 7.674], [4.418, 7.852, 11.254], [9.92, 3.426, 10.305], [8.17, 1.418, 12.918], [8.979, 3.137, 5.702], [1.65, 7.224, 17.979], [10.008, 3.449, 8.737], [1.464, 6.822, 14.566], [7.991, 2.11, 14.404], [3.421, 2.435, 22.141], [1.657, 5.948, 19.558], [8.664, 1.024, 21.656], [3.423, 1.062, 23.615], [1.674, 3.552, 21.839], [5.127, 7.323, 17.888], [-0.078, 2.438, 22.136], [6.948, 2.166, 19.945], [5.16, 0.759, 19.552], [9.708, 1.638, 12.479], [5.17, 1.024, 21.655], [3.419, 6.322, 23.586], [-0.119, 4.861, 19.769], [-0.092, 7.382, 19.965], [3.375, -0.37, 19.782], [1.676, 8.809, 21.827], [5.184, 6.045, 19.494], [6.981, 9.477, 16.21], [6.922, 3.883, 23.66], [8.658, 7.286, 17.937], [3.418, 3.88, 23.661], [-0.076, 7.692, 22.107], [5.17, 5.03, 23.225], [8.67, 3.55, 21.844], [10.345, 0.29, 14.88], [3.427, 9.118, 23.645], [8.674, -0.232, 23.233], [-0.053, 8.62, 18.331], [5.169, 3.55, 21.849], [-0.076, 3.883, 23.654], [6.924, 7.689, 22.111], [3.502, 3.437, 18.365], [-0.079, 6.322, 23.579], [5.167, 6.277, 21.633], [1.864, 1.948, 17.905], [8.665, 5.987, 19.495], [5.179, 8.807, 21.83], [1.674, 6.282, 21.629], [6.314, 8.037, 13.0], [5.074, 9.846, 18.03], [6.919, 1.064, 23.617], [-0.074, 9.12, 23.645], [-0.077, 1.064, 23.606], [8.655, 0.766, 19.561], [3.426, 7.69, 22.109], [6.919, 6.323, 23.588], [6.903, 3.422, 18.152], [3.432, 7.417, 19.938], [5.193, 2.062, 17.985], [2.361, 1.011, 15.442], [8.666, 6.279, 21.63], [6.928, 9.119, 23.65], [3.457, 4.9, 19.809], [1.667, 4.517, 18.088], [-0.07, -0.382, 19.818], [1.673, 5.03, 23.218], [6.933, 4.878, 19.61], [6.919, 2.436, 22.142], [-0.051, 2.15, 19.894], [6.861, 8.696, 18.194], [8.671, 5.03, 23.22], [8.796, 4.578, 17.862], [6.889, 7.418, 19.917], [5.176, -0.232, 23.234], [1.677, 1.026, 21.654], [-0.102, 3.388, 18.248], [8.674, 8.807, 21.828], [1.677, -0.232, 23.231], [1.716, 4.865, 12.778], [1.664, 0.692, 19.553], [3.362, 8.67, 18.277], [6.909, -0.374, 19.681], [3.74, 0.486, 12.102], [3.925, 9.222, 13.517], [6.881, 3.63, 16.154], [6.162, 3.936, 13.637], [8.633, 1.964, 17.887], [-0.202, 8.612, 16.209], [1.534, 9.388, 15.078], [1.608, 9.813, 17.962], [3.139, 3.404, 16.24], [8.717, 0.113, 15.939], [3.274, 8.681, 16.17], [2.224, 3.827, 10.826], [9.59, 4.833, 12.069], [7.071, 2.197, 12.005], [9.897, 6.049, 15.963], [8.74, 9.816, 18.068], [5.092, 4.65, 17.915], [7.885, 10.312, 13.154], [4.812, 0.325, 15.783], [3.696, 6.004, 16.028]]}, "run_times": ["melt and quench of 2 cells with the learned potential PET-MAD, 64 runs (164 atoms): 2,319 to 6,924 s each on 4 vCPUs (AMD EPYC, Intel Xeon).", "r²SCAN relaxation, 128 runs (164 atoms): 512 to 8,379 s each on 16 vCPUs (AMD EPYC, Intel Xeon).", "HSE06 single point, 4 runs (164 atoms): 915 to 1,430 s each on 16 vCPUs (Intel Xeon)."]}